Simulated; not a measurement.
{"formula": "CaLa2ZrAs4", "space_group": "P2/m", "property": "relaxed structure and formation energy", "method": {"name": "r²SCAN+rVV10", "program": "dft"}, "notes": ["A learned potential took the relaxation's first steps, and DFT finished it. No distortion of lower symmetry was looked for, except any that an order of spins or orbitals brings, so the crystal may be unstable against one.", "The hull is built from a list of measured and predicted phases of these elements, in the same method. Most of those were relaxed by a learned potential and then loosely by DFT, which in a few left the potential's cell as it was.", "In our tests the cohesive energies of 22 transition metals missed by 0.4 eV per atom on average, and a compound carries its elements' errors in proportion.", "The states at the Fermi level are averaged over about 0.1 eV.", "A label such as La1 counts that element's sites, in the structure's order.", "Our list of phases has no other structure of this formula, so none was compared."], "values": {"formation_energy_eV_per_atom": -1.561, "energy_above_hull_meV_per_atom": 65, "cohesive_energy_eV_per_atom": 5.17, "band_gap_eV": 0.0, "states_at_fermi_level_per_eV_per_atom": 0.12, "unenhanced_sommerfeld_coefficient_mJ_per_K2_per_mol_of_atoms": 0.29, "density_g_per_cm3": 5.69, "volume_Å3_per_atom": 25.87, "magnetic_order": "none", "dimensions_of_bonding": 3, "is_polar": false, "nearest_neighbours_Å": {"Zr–As": 2.79, "Ca–As": 2.93, "La–As": 2.99}, "neighbours": {"Ca": "6 As (2 at 2.93 and 4 at 2.94 Å) [CaAs₆ octahedron, angles 84 to 96°]", "La1": "6 As (4 at 3.09 and 2 at 3.11 Å) [LaAs₆ octahedron, angles 85 to 95°]", "La2": "6 As at 2.99 Å [LaAs₆ octahedron, angles 85 to 95°]", "Zr": "6 As (2 at 2.79 and 4 at 2.84 Å) [ZrAs₆ octahedron, angles 85 to 95°]", "As1": "2 Zr at 2.84 Å, 1 Ca at 2.93 Å and 3 La (1 at 2.99 and 2 at 3.09 Å)", "As2": "1 Zr at 2.79 Å, 2 Ca at 2.94 Å and 3 La (2 at 2.99 and 1 at 3.11 Å)"}, "lowest_mixture_of_other_formulas": [{"formula": "LaAs", "space_group": "Fm-3m", "share_of_atoms": 0.5, "formation_energy_eV_per_atom": -1.834, "structure_is_from": "the Materials Project"}, {"formula": "CaZrAs2", "space_group": "R-3m", "share_of_atoms": 0.5, "formation_energy_eV_per_atom": -1.417, "structure_is_from": "Alexandria"}], "energy_above_that_mixture_meV_per_atom": 65}, "structure": {"cell": {"a": 7.186, "b": 4.182, "c": 7.292, "beta": 109.22}, "sites": [["Ca", "1a", 0, 0, 0], ["La", "1e", 0.5, 0.5, 0], ["La", "1g", 0.5, 0, 0.5], ["Zr", "1f", 0, 0.5, 0.5], ["As", "2m", 0.2257, 0, 0.7315], ["As", "2n", 0.2325, 0.5, 0.2591]], "relaxed_in": "r²SCAN+rVV10", "before_relaxation": {"source": "a calculated one from the Alexandria database", "space_group": "P2/m", "cell": {"a": 7.21, "b": 4.202, "c": 7.333, "beta": 109.25}, "sites": [["Ca", "1a", 0, 0, 0], ["La", "1e", 0.5, 0.5, 0], ["La", "1g", 0.5, 0, 0.5], ["Zr", "1f", 0, 0.5, 0.5], ["As", "2m", 0.2266, 0, 0.7317], ["As", "2n", 0.2335, 0.5, 0.2595]]}}, "notes_on_the_results": {"notes": ["Through its 6 As, Ca shares edges with 2 Ca, 6 La and 4 Zr, and corners with 6 La. Through its 6 As, La1 shares edges with 4 Ca, 6 La and 2 Zr, and corners with 6 Zr. Through its 6 As, La2 shares edges with 2 Ca, 6 La and 4 Zr, and corners with 6 Ca. Through its 6 As, Zr shares edges with 4 Ca, 6 La and 2 Zr, and corners with 6 La.", "The formation energy is relative to fcc Ca, double hcp La, ω-Zr (lower in r²SCAN+rVV10 than its usual form) and grey As.", "No lower state came from starting with parallel spins.", "It has no gap, as the valence and conduction bands overlap, by at least 0.51 eV."], "on_the_method": {"known_error": "On compounds with a large volume per atom in our tests, it missed measured formation enthalpies by 0.06 eV per atom and volumes by 1.7% on average. Its competing phases and elements may have used any of our builds. Put on one zero, their energies agreed within 0.13 meV per atom in nine of ten, but about one magnetic run in fifty ended in another state."}}, "run_times": {"relaxation_and_ground_state": ["The learned potential PET-MAD, first guess at the structure, which DFT may not use (8 atoms): 14 s on 4 vCPUs (AMD EPYC).", "r²SCAN+rVV10 single point, 2 runs (8 atoms): 11 s (144 k-points, light settings) and 14 s (48 k-points, spin-polarised) on 4 vCPUs (AMD EPYC).", "r²SCAN+rVV10 single point, 3 runs (8 atoms): from 6 s (144 k-points, spin-polarised, light settings) to 10 s (420 k-points) on 16 vCPUs (AMD EPYC), summing to 24 s.", "r²SCAN+rVV10 relaxation (8 atoms, 200 k-points, 5 steps): 15 s on 16 vCPUs (AMD EPYC).", "r²SCAN+rVV10 single point with band energies, 3 runs (8 atoms, 240 k-points): from 15 s (bands at 324 k-points) to 27 s (bands at 1,018 k-points) on 16 vCPUs, summing to 62 s.", "Together these used 30 vCPU-minutes."]}}